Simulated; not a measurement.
{"formula": "Li5NbO5", "space_group": "C2/m", "property": "Seebeck coefficient against doping and temperature", "of": {"carriers": "holes"}, "method": {"name": "Boltzmann equation at a constant relaxation time, on r²SCAN's bands with spin–orbit coupling", "program": "The DFT code and BoltzTraP2 26.3.1"}, "notes": ["BoltzTraP2 interpolated the bands from 453 k-points that symmetry leaves distinct, and misses further points near the edges by about 2 meV.", "Each mass is that of one parabolic band with as many holes and the same conductivity or Seebeck coefficient.", "The values without an axis are for grains of all orientations side by side. In so low a symmetry the axes are the conductivity's principal ones, which are found anew at each doping and temperature.", "While one sign of carrier conducts, the coefficient depends on how the relaxation time changes with energy, and not on its length. The second set of values has scattering in proportion to the density of states, which in doped crystals missed measurements by more, nearly always falling short, and sometimes had the wrong sign.", "Doping only moves the Fermi level in the static crystal's bands, which is crude at 10²¹ per cm³. Phonon drag and polarons are left out, and whether the crystal can be so doped or so heated isn't calculated.", "The remaining notes are on the crystal's structure and ground state.", "In a wide-gap oxide of Ti, V, Nb, Ta, Mo or W, the gap in r²SCAN is typically 0 to 15% below the measured edge of absorption, by our tests."], "caution": "Some of these results are doubtful; see the notes after them.", "values": {"net_doping_per_cm3": [1e+18, 1e+19, 1e+20, 1e+21], "seebeck_coefficient_microvolt_per_K": {"300 K": [730, 531, 334, 148], "600 K": [811, 612, 415, 221], "900 K": [858, 660, 462, 266]}, "seebeck_coefficient_with_scattering_by_density_of_states_microvolt_per_K": {"300 K": [680, 482, 286, 99], "600 K": [759, 560, 363, 170], "900 K": [810, 611, 413, 218]}, "seebeck_coefficient_by_axis_microvolt_per_K": {"best conducting": {"300 K": [719, 521, 323, 144], "600 K": [804, 605, 407, 213], "900 K": [847, 649, 451, 255]}, "second": {"300 K": [728, 530, 332, 134], "600 K": [796, 598, 400, 207], "900 K": [848, 650, 452, 258]}, "third": {"300 K": [889, 691, 493, 282], "600 K": [906, 708, 509, 300], "900 K": [917, 718, 520, 316]}}, "conductivity_over_relaxation_time_1e18_per_ohm_m_s": {"300 K": [0.015, 0.15, 1.5, 14], "600 K": [0.012, 0.12, 1.2, 11], "900 K": [0.0094, 0.094, 0.93, 9.0]}, "conductivity_over_relaxation_time_by_axis_1e18_per_ohm_m_s": {"best conducting": {"300 K": [0.022, 0.22, 2.2, 20], "600 K": [0.016, 0.16, 1.6, 15], "900 K": [0.012, 0.12, 1.2, 12]}, "second": {"300 K": [0.021, 0.21, 2.1, 19], "600 K": [0.015, 0.15, 1.5, 14], "900 K": [0.012, 0.12, 1.2, 11]}, "third": {"300 K": [0.0016, 0.016, 0.17, 2.6], "600 K": [0.0036, 0.036, 0.37, 4.0], "900 K": [0.0042, 0.042, 0.42, 4.3]}}, "fermi_level_below_the_valence_band_top_eV": {"300 K": [-0.16, -0.1, -0.04, 0.04], "600 K": [-0.37, -0.25, -0.13, 0.0], "900 K": [-0.61, -0.43, -0.25, -0.07]}, "conductivity_mass_in_electron_masses": {"300 K": [1.9, 1.9, 1.9, 2.0], "600 K": [2.4, 2.4, 2.4, 2.6], "900 K": [3.0, 3.0, 3.0, 3.1]}, "seebeck_mass_in_electron_masses": {"300 K": [6.2, 6.2, 6.2, 6.0], "600 K": [5.8, 5.8, 5.8, 5.8], "900 K": [5.6, 5.6, 5.6, 5.6]}, "highest_power_factor_over_relaxation_time_1e10_W_per_m_K2_s": {"300 K": 30, "600 K": 54, "900 K": 63}, "doping_at_that_power_factor_per_cm3": {"300 K": 9e+20, "600 K": 1e+21, "900 K": 1e+21}, "seebeck_coefficient_at_that_power_factor_microvolt_per_K": {"300 K": 159, "600 K": 221, "900 K": 266}, "gap_of_these_bands_eV": 3.59}, "structure": {"cell": {"a": 9.673, "b": 4.01, "c": 5.788, "beta": 108.77}, "sites": [["Li", "2a", 0, 0, 0], ["Li", "4i", 0.2875, 0, 0.1555], ["Li", "4i", 0.3091, 0, 0.6384], ["Nb", "2c", 0, 0, 0.5], ["O", "2d", 0, 0.5, 0.5], ["O", "4i", 0.1462, 0, 0.3263], ["O", "4i", 0.1576, 0, 0.8179]], "relaxed_in": "r²SCAN", "starting_structure": "a calculated one from the Materials Project"}, "ground_state": {"method": "r²SCAN", "program": "dft", "energy_above_hull_meV_per_atom": 10, "magnetic_order": "none"}, "notes_on_the_results": {"notes": ["The bands have a gap of 3.59 eV, against a gap of 3.59 eV without spin–orbit coupling.", "Within 0.3 eV of their top, the valence bands have maxima at a point near k = (0, 0.56, 0) (2 valleys), at a point near k = (0.6, 0, 0.07) (2 valleys, 0.07 eV lower), at the zone-boundary point k = (0.5, 0.5, 0) (2 valleys, 0.16 eV lower), at Γ (one valley, 0.18 eV lower) and further off at other points. Here k is in the reciprocal axes of the conventional cell. Valleys with a barrier of under 15 meV between them count as one.", "The highest power factor is sought among the dopings of 10¹⁷ to 10²¹ per cm³ that give the coefficient the carriers' own sign, and leave the Fermi level within 0.5 eV of the gap. At 600 and 900 K it is still rising at one of those limits.", "The remaining notes are on the crystal's structure and ground state.", "Learned potentials relaxed some other structures of this formula and put them higher, and DFT didn't calculate them, so one may still be lower."], "on_the_method": {"known_error": "In our only tests with gaps over 1 eV in r²SCAN, on three oxides and TiCoSb, whose gaps reach 2.2 eV, it fell short of all 14 measured coefficients, typically by a third."}}, "run_times": {"this_property": ["r²SCAN+SOC single point with band energies, 3 runs (11 atoms, 100 k-points): from 9 s (bands at 109 k-points) to 19 s (bands at 296 k-points) on 16 vCPUs (AMD EPYC), summing to 40 s.", "BoltzTraP2, band interpolation and Boltzmann transport (11 atoms, 9 bands, 453 irreducible k-points): 10 s on 4 vCPUs (Intel Xeon).", "BoltzTraP2, band interpolation and search for valleys (11 atoms, 9 bands, 453 irreducible k-points): 6 s on 4 vCPUs (Intel Xeon).", "Together these used 12 vCPU-minutes."]}}